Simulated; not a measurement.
{"formula": "RbSb", "space_group": "P2_12_12_1", "property": "the gap in a hybrid made for molecules, with unscreened exchange at long range", "method": {"name": "a long-range corrected hybrid, starting from the crystal as relaxed in r²SCAN+rVV10", "program": "dft", "settings": {"hybrid": "CAM-B3LYP"}, "run_in": "CAM-B3LYP", "as_run": ["The DFT code calculated the crystal as relaxed in r²SCAN+rVV10, with no atom moved, in CAM-B3LYP, which has 19% exact exchange at short range and 65% at long range, with parameters fitted to molecules."], "in_general": "CAM-B3LYP (Yanai et al., 2004) and LC-ωPBE (Vydrov and Scuseria, 2006) lack a crystal's screening. Spin–orbit coupling and zero-point motion are left out. Allowing for those, in our tests CAM-B3LYP's gaps were 1 to 3 eV too wide in semiconductors and main-group oxides, and LC-ωPBE's 4 to 5, reaching 5 and 7 with partly filled d shells. CAM-B3LYP was within about 1 eV in alkali halides and alkaline-earth fluorides. The DFT code gives the levels and the moments. Our own scripts find the band edges, taking levels between the k-mesh's points from a like hybrid of shorter range."}, "notes": ["The DFT code calculated the crystal as relaxed in r²SCAN+rVV10, with no atom moved, in CAM-B3LYP, which has 19% exact exchange at short range and 65% at long range, with parameters fitted to molecules."], "values": {"band_gap_by_CAM-B3LYP_in_eV": 3.49}, "structure": {"cell": {"a": 7.188, "b": 7.288, "c": 12.781}, "sites": [["Rb", "4a", 0.0909, 0.101, 0.4177], ["Rb", "4a", 0.1756, 0.3388, 0.7844], ["Sb", "4a", 0.0891, 0.554, 0.533], ["Sb", "4a", 0.177, 0.1694, 0.1214]], "relaxed_in": "r²SCAN+rVV10", "starting_structure": "a measured one from the Crystallography Open Database"}, "notes_on_the_results": {"notes": ["Band gap (CAM-B3LYP): 3.49 eV, direct, at Γ. r²SCAN+rVV10's own gap is 0.84 eV, and direct."]}, "run_times": {"this_calculation": ["CAM-B3LYP single point (16 atoms, 24 k-points): 2.3 min on 32 vCPUs (Intel Xeon).", "The DFT code, double-range-separated hybrid single point with band energies (16 atoms, 24 k-points, bands at 2 k-points): 1.8 min on 32 vCPUs (AMD EPYC).", "Together these used 2.2 vCPU-hours."]}}